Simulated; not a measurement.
{"formula": "NaTlP2O7", "space_group": "P-1", "property": "electric field gradients and quadrupole couplings", "method": {"name": "r²SCAN", "program": "dft", "known_error": "In our tests on 74 crystals, 83 quadrupole couplings of various elements lay typically 10% from the measured ones, and within 25% four times in five, though small ones can be far off."}, "notes": ["The gradients are for atoms at rest. Vzz is the tensor's principal value of largest size. A coupling is the size of eQVzz/h, for the isotope's tabulated quadrupole moment Q (Stone, IAEA, INDC(NDS)-0833, 2021). A site's number counts its element's sites in the structure's order.", "Spin–orbit coupling is left out, which can move the gradients at and beside Tl. In our tests it moved some heavy elements' by next to nothing, and Bi's in Bi₂Se₃ by over half.", "We haven't compared a gradient at Tl with measurement, so the known error doesn't cover it.", "The remaining notes are on the crystal's structure and ground state.", "The gap in r²SCAN is typically 20 to 30% too narrow, by our tests."], "caution": "Some of these results are doubtful; see the notes after them.", "structure": {"cell": {"a": 6.643, "b": 6.653, "c": 6.928, "alpha": 65.78, "beta": 84.72, "gamma": 82.38}, "sites": [["Na", "2i", 0.12, 0.202, 0.3241], ["Tl", "2i", 0.3347, 0.3989, 0.7385], ["P", "2i", 0.1453, 0.7205, 0.2493], ["P", "2i", 0.3816, 0.8568, 0.8337], ["O", "2i", 0.0002, 0.5884, 0.1999], ["O", "2i", 0.0505, 0.8639, 0.3561], ["O", "2i", 0.2439, 0.8809, 0.028], ["O", "2i", 0.2723, 0.7311, 0.7429], ["O", "2i", 0.3262, 0.5525, 0.3677], ["O", "2i", 0.3971, 0.0955, 0.677], ["O", "2i", 0.4118, 0.2622, 0.08]], "relaxed_in": "r²SCAN", "starting_structure": "a guess, made by putting other elements into another crystal's structure, and relaxing or resizing it with learned potentials"}, "values": {"sites": {"Na": {"Vzz_1e21_V_per_m2": 1.38, "asymmetry": 0.13, "Vzz_axis": "at 78° to its shortest bond (to O)", "isotope": "23Na", "quadrupole_coupling_size_MHz": 3.47, "highest_NQR_line_MHz": 1.74}, "Tl": {"Vzz_1e21_V_per_m2": -11.3, "asymmetry": 0.55}, "P1": {"Vzz_1e21_V_per_m2": 5.72, "asymmetry": 0.85}, "P2": {"Vzz_1e21_V_per_m2": 5.79, "asymmetry": 0.19}, "O1": {"Vzz_1e21_V_per_m2": 9.41, "asymmetry": 0.46, "isotope": "17O", "quadrupole_coupling_size_MHz": 5.83, "highest_NQR_line_MHz": 1.68}, "O2": {"Vzz_1e21_V_per_m2": 7.72, "asymmetry": 0.28, "isotope": "17O", "quadrupole_coupling_size_MHz": 4.78, "highest_NQR_line_MHz": 1.41}, "O3": {"Vzz_1e21_V_per_m2": 13.5, "asymmetry": 0.37, "isotope": "17O", "quadrupole_coupling_size_MHz": 8.35, "highest_NQR_line_MHz": 2.44}, "O4": {"Vzz_1e21_V_per_m2": 10.3, "asymmetry": 0.37, "isotope": "17O", "quadrupole_coupling_size_MHz": 6.39, "highest_NQR_line_MHz": 1.87}, "O5": {"Vzz_1e21_V_per_m2": -8.72, "asymmetry": 0.92, "isotope": "17O", "quadrupole_coupling_size_MHz": 5.4, "highest_NQR_line_MHz": 1.45}, "O6": {"Vzz_1e21_V_per_m2": 10.3, "asymmetry": 0.64, "isotope": "17O", "quadrupole_coupling_size_MHz": 6.35, "highest_NQR_line_MHz": 1.78}, "O7": {"Vzz_1e21_V_per_m2": 9.53, "asymmetry": 0.76, "isotope": "17O", "quadrupole_coupling_size_MHz": 5.9, "highest_NQR_line_MHz": 1.62}}}, "ground_state": {"method": "r²SCAN", "program": "dft", "energy_above_hull_meV_per_atom": 0, "magnetic_order": "none"}, "notes_on_the_results": {"notes": ["Where the asymmetry is near 1, Vzz's sign and axis say little."]}, "run_times": {"this_property": ["r²SCAN single point with electric field gradients (22 atoms, 150 k-points): 11 s on 16 vCPUs (Intel Xeon)."]}}